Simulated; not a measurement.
{"formula": "Tl3BiS3", "space_group": "P2_1/m", "property": "refractive index and optical absorption", "method": {"name": "r²SCAN+rVV10 by independent particles, moved to HSE06's gap, without excitons, local fields, phonons or spin–orbit coupling", "program": "dft", "known_error": "In our tests on 54 crystals with direct gaps over 1.2 eV, it missed the refractive index measured below the gap by 3% on average, while Abbe numbers were about a quarter too high, and absorption near the edge was often only half the measured."}, "notes": ["If p, d or f levels of Tl and Bi form a band edge, spin–orbit coupling mixes them, which can brighten a weak or forbidden transition, though not one that parity forbids, and can shrink the spread between polarisations.", "The onsets share the error of HSE06's gap. In our tests on 56 compounds of Tl, Pb or Bi, HSE06 without spin–orbit coupling missed the measured gap by 0.5 eV on average, and was usually too wide.", "Coordinates of k are in the reciprocal axes of the conventional cell.", "The remaining notes are on the crystal's structure and ground state.", "The ground state's two gaps alone don't show whether spin–orbit coupling has inverted the bands.", "Without spin–orbit coupling, the gap in r²SCAN+rVV10 of a compound of Pb, Bi or Po can be far wider than the real one, as it is in PbTe and Bi₂Te₃.", "With spin–orbit coupling a gap in r²SCAN+rVV10 is usually too narrow, unless the bands are inverted, so it needn't be nearer the real one than the gap without."], "caution": "Some of these results are doubtful; see the notes after them.", "structure": {"cell": {"a": 8.456, "b": 4.102, "c": 11.733, "beta": 98.6}, "sites": [["Tl", "2e", 0.0997, 0.25, 0.3475], ["Tl", "2e", 0.1763, 0.25, 0.8557], ["Tl", "2e", 0.6724, 0.25, 0.8878], ["Bi", "2e", 0.6092, 0.25, 0.3824], ["S", "2e", 0.1634, 0.25, 0.6009], ["S", "2e", 0.5774, 0.25, 0.1442], ["S", "2e", 0.6265, 0.25, 0.6263]], "relaxed_in": "r²SCAN+rVV10", "starting_structure": "a calculated one from the Alexandria database"}, "values": {"refractive_index_at_long_wavelengths": 3.36, "electronic_permittivity": 11.3, "refractive_index_at_589_nm": 4.16, "refractive_index_at_589_nm_by_polarisation": {"perpendicular to the bc plane": 4.05, "along b": 4.17, "along c": 4.25}, "birefringence_at_long_wavelengths": 0.027, "birefringence_at_589_nm": 0.202, "abbe_number": null, "onset_of_direct_absorption_at_1_per_μm_eV": 1.38, "onset_above_band_gap_eV": 0.23, "onset_of_direct_absorption_at_10_per_μm_eV": 2.23, "direct_absorption_at_589_nm_per_μm": 6.5, "efficiency_of_an_ideal_solar_cell_0.5_μm_thick_by_direct_absorption_percent": 26.1}, "ground_state": {"method": "r²SCAN+rVV10", "program": "dft", "energy_above_hull_meV_per_atom": 7, "magnetic_order": "none"}, "notes_on_the_results": {"notes": ["Every transition is moved up by 0.23 eV, which makes the least direct gap 1.23 eV, as in HSE06. The band gap in HSE06 is 1.15 eV, and without phonons nothing is absorbed between the two.", "The transition across r²SCAN+rVV10's least direct gap, at a point near k = (0, 0.45, 0), is weak: its Kane energy 2|p|²/m is 0.95 eV, as a mean over polarisations. That is summed over the 2 transitions within about 0.03 eV of the lowest. The first transition at that point whose mean Kane energy is 1 eV or more lies 0.94 eV higher.", "Some polarisation reaches 1 per μm at 1.29 eV, and at 1.57 eV all of them do, a spread of 0.29 eV. The first polarisation lies along b and the last at 14° from c, 90° apart.", "Up to 8 eV, the mean ε₂, smoothed by 0.1 eV, has a peak of 22 at 3.4 eV.", "Light of 589 nm lies above the direct gap, so the index there is the real part of a complex one, which we haven't tested and which can change fast with the wavelength. The mean index rises by 0.6033 from 656 to 486 nm, for an Abbe number of 5.2, which doesn't count, since the crystal absorbs at or near those wavelengths.", "Sunlight (AM1.5G) offers 42.5 mA/cm² above the band gap of 1.15 eV, of which a film 500 nm thick on a mirror, with no reflection at its front, absorbs 33.4 by direct transitions. With only the radiative loss of a perfect absorber with that gap, a film's efficiency would be 26.1%.", "Spin–orbit coupling, which is left out, narrows the least direct gap by 0.29 eV, and may move the onsets by as much. The absorption at 589 nm could then be much stronger.", "Spin–orbit coupling may invert these bands, which would make this spectrum's edge false.", "The remaining notes are on the crystal's structure and ground state.", "Learned potentials relaxed some other structures of this formula and put them higher, and DFT didn't calculate them, so one may still be lower."]}, "run_times": {"this_property": ["HSE06 single point with band energies (14 atoms, 48 k-points, bands at 9 k-points): 31 s on 32 vCPUs (AMD EPYC).", "r²SCAN+rVV10 single point with independent-particle optics (14 atoms, 48 k-points, 24-point k-mesh for the optics, 144 bands, k·p interpolation between the k-points): 2.0 min on 4 vCPUs (Intel Xeon).", "r²SCAN+rVV10 single point with independent-particle optics (14 atoms, 48 k-points, 1 k-point for the optics, 23 empty bands): 62 s on 4 vCPUs (Intel Xeon).", "Together these used 29 vCPU-minutes."]}}